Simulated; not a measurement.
{"series": "On bare monoclinic HfO₂(-111), one Hf atom takes one SCH₃ after another", "what_changes": "their number", "about": "These values are gathered from the members' own records, and the series may have further members that aren't given here. A pair of members is compared in the methods that have both. The methods disagree on it if two put it in opposite orders, each by more than any stated margin, and it's otherwise too close to tell if one is within that margin. Signs are counted likewise. A percentage is null where the mean size is within the margin. Agreement between methods doesn't show that they're right.", "quantities": [{"quantity": "the energy to take up the last ligand from its acid, in eV", "methods_and_checks": ["A model of a step in thermal atomic layer etching. Materials and reagents are varied systematically, so this pair needn't be a known or workable etch. Each value is the energy of its equation's right side less the left, so a large positive one is a very unfavourable step. What isn't in square brackets is a gas. Each gas is the one written molecule, though some would condense or form dimers, as those of Al and Ga do strongly. Plane-wave PAW DFT, with no zero-point terms. Learned potentials proposed the structures, r²SCAN+rVV10 converged them, and any other method is a single point on those. RPBE has no dispersion term, so can put a state that dispersion binds, as it does a large adsorbed molecule, far too high. This sort missed our check against whether acetylacetone etches oxide powders continuously, a little or not at all, which tests only an order. Over 9 cases, the energy of an atom's whole removal from one flat face in r²SCAN+rVV10 put 7 of 20 like pairs (35%) in the measured order, where the mark was 75% and chance gives 50%. So these energies alone don't tell which oxides an acid etches. No other acid was tested. Split afterwards, 4 of 6 pairs of one valence were right, but only 3 of the other 14. The likely reason is that these energies lack the entropy of the gas that is used up, and so favour a metal that takes more ligands. With two or more ligands on the atom, one search alone can miss a far lower form. "], "members": [{"member": "1", "note": "[surface] + CH₃SH → [Hf with 1 SCH₃, 1 H].", "r²SCAN+rVV10": -1.9, "HSE06-D3(BJ)": -2.03, "rev-vdW-DF2": -1.63, "RPBE": -0.73, "ωB97M-V": -1.95}, {"member": "2", "note": "[Hf with 1 SCH₃, 1 H] + CH₃SH → [Hf with 2 SCH₃, 2 H]. With 2 SCH₃, 1 of the surface's own O has changed site. That state's energy includes this, on which the methods can differ much.", "r²SCAN+rVV10": -1.5, "HSE06-D3(BJ)": -1.62, "rev-vdW-DF2": -1.25, "RPBE": -0.23, "ωB97M-V": -1.56}, {"member": "3", "note": "[Hf with 2 SCH₃, 2 H] + CH₃SH → [Hf with 3 SCH₃, 3 H]. With 2 SCH₃, 1 of the surface's own O has changed site. That state's energy includes this, on which the methods can differ much. With 3 SCH₃, 2 of the surface's own O have changed site. That state's energy includes this, on which the methods can differ much. By a learned potential, the surface with 3 SCH₃ on its Hf atom and 3 H on its O atoms is metastable by about 1.3 eV.", "r²SCAN+rVV10": 0.0, "HSE06-D3(BJ)": -0.12, "rev-vdW-DF2": 0.2, "RPBE": 1.28, "ωB97M-V": 0.06}, {"member": "4", "note": "[Hf with 3 SCH₃, 3 H] + CH₃SH → [Hf with 4 SCH₃, 4 H]. With 3 SCH₃, 2 of the surface's own O have changed site. That state's energy includes this, on which the methods can differ much. With 4 SCH₃, 1 of the surface's own O has changed site. That state's energy includes this, on which the methods can differ much. With 4 SCH₃, the Hf atom has moved 2.2 Å from its site, and is already partly removed. By a learned potential, the surface with 3 SCH₃ on its Hf atom and 3 H on its O atoms is metastable by about 1.3 eV.", "r²SCAN+rVV10": -0.62, "HSE06-D3(BJ)": -0.71, "rev-vdW-DF2": -0.67, "ωB97M-V": -0.57}]}]}